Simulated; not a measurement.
{"formula": "Hg2Zn2OF6", "space_group": "Fd-3m", "property": "lattice thermal conductivity", "of": {"temperature_K": 600}, "method": {"name": "the phonons' Boltzmann equation with three-phonon, four-phonon and isotope scattering, and wave-like tunnelling between branches, on forces from r²SCAN", "program": "The DFT code, phono3py 4.13 and FourPhonon 1.3, with our own scripts for the force constants", "known_error": "In our tests near 300 K, some in PBEsol, crystals that were too anharmonic for this method or had imaginary modes came out at 0.3 to 4 times the measured value."}, "notes": ["Wavevectors q are in the reciprocal axes of the conventional cell.", "The values leave out spin–orbit coupling.", "The remaining notes are on the crystal's structure and ground state.", "The gap of a halide in r²SCAN is typically 25 to 35% too narrow, by our tests.", "With spin–orbit coupling a gap in r²SCAN is usually too narrow, so it needn't be nearer the real one than the gap without."], "caution": "Some of these results are doubtful; see the notes after them.", "structure": {"origin_choice": 2, "cell": {"a": 10.426}, "sites": [["Hg", "16c", 0, 0, 0], ["Zn", "16d", 0.5, 0.5, 0.5], ["O", "8a", 0.125, 0.125, 0.125], ["F", "48f", 0.4246, 0.125, 0.125]], "relaxed_in": "r²SCAN", "starting_structure": "a measured one from the Crystallography Open Database"}, "values": {"conductivity_W_per_m_K": null}, "ground_state": {"method": "r²SCAN", "program": "dft", "energy_above_hull_meV_per_atom": 0, "magnetic_order": "none"}, "notes_on_the_results": {"notes": ["The conductivity isn't settled, since at 600 K the calculated widths of its phonons are on average 12.9% of their frequencies, and we trust this perturbation theory only up to 8%. The fitted force constants give no imaginary phonon.", "The solution itself came to 1.42 W/(m K), as a mean over directions. That and the figures below may be far off, and count as no values. In our tests, crystals that were too anharmonic mostly came out at 0.4 to 0.9 times their measured conductivities, but CuI at 4 times. The force constants were fitted to the forces in 32 randomly displaced supercells, with Born charges found by perturbation theory with r²SCAN.", "The heat capacity is 3.11 MJ/(m³ K). In displacements as large as classical thermal motion's, the cubic forces are 29% of the harmonic ones. The strongest bonds set that figure, which says little of a loosely held atom. Over all the modes, most of which carry little heat, the phonons' widths are on average 12.9% of their frequencies. Four-phonon collisions make 23% of the scattering of those that carry the heat.", "Half of the heat is carried by phonons below 39 cm⁻¹, and nine tenths below 253, in a spectrum that reaches 524. Half is carried by free paths of over 5.4 nm, in modes that hold 0.76% of the heat capacity. Half is carried by phonons that are faster than 1.8 km/s, and half by those that live longer than 3.2 ps. These medians follow whichever modes still carry the heat, so more scattering can raise them.", "By frequency, in steps of 50 cm⁻¹ from zero, the shares of the heat are 60, 15, 9, 3, 4, 3, 1 and 2%, with 4% above 400. By branch, counted from the lowest at each wavevector, the first 6 carry 20, 25, 20, 2, 1 and 2%, and the other 60 together 31%.", "These are the 8 modes with the largest shares of the heat on this mesh of 343 wavevectors, each with its number of equivalent wavevectors, its frequency, speed and lifetime, and their joint share: branch 3 at q = (1/7, 1/7, 1/7), ×8, 33 cm⁻¹, 3.9 km/s, 7.0 ps, 8.9%; branch 1 at q = (1/7, 1/7, 1/7), ×8, 16 cm⁻¹, 1.9 km/s, 22 ps, 7.0%; branch 2 at q = (1/7, 1/7, 1/7), ×8, 16 cm⁻¹, 1.9 km/s, 22 ps, 7.0%; branch 3 at q = (2/7, 0, 0), ×6, 39 cm⁻¹, 3.8 km/s, 7.5 ps, 6.4%; branch 2 at q = (2/7, 2/7, 0), ×12, 26 cm⁻¹, 1.8 km/s, 13 ps, 4.3%; branch 2 at q = (3/7, 1/7, 1/7), ×24, 29 cm⁻¹, 1.8 km/s, 5.7 ps, 3.4%; branch 3 at q = (2/7, 2/7, 0), ×12, 51 cm⁻¹, 3.0 km/s, 2.6 ps, 2.2%; branch 1 at q = (3/7, 1/7, 1/7), ×24, 27 cm⁻¹, 1.6 km/s, 4.6 ps, 2.1%. The modes nearest Γ also stand for the longer waves that the mesh misses, so their shares, and those of the lowest frequencies, depend on the mesh. The four-phonon rates are sampled at random, so the lifetime and share of a mode that is scattered mostly that way can be far off.", "It would be 16% higher without four-phonon scattering, the same with one isotope of each element, and the same by relaxation times. Tunnelling between modes gives 49% of it, or 0.70 W/(m K), which is left out of the shares of the heat above. Our own correction for the longest sound waves, which phono3py's mesh samples poorly, gives 8% of the conductivity. In grains of 100 nm, whose walls scatter every phonon, it is 1.33 W/(m K), or 94% as much. That includes 0.70 W/(m K) of tunnelling, which was calculated again with the walls' scattering added to the modes' widths. Of the heat in those grains, tunnelling aside, half is carried below 42 cm⁻¹ and nine tenths below 271, and the lowest three branches carry 60%. Tunnelling isn't calculated again for the mean values without four-phonon scattering and with one isotope of each element, but is held at 0.70 W/(m K).", "By the fitted force constants, the lowest optical mode at Γ is 58 cm⁻¹, with 97% of its kinetic energy on Hg; and the lowest mode of the waves that double the cell, at L, is 44 cm⁻¹, moving the atoms mostly across the wavevector, with 89% of its kinetic energy on Hg. A mode can be low because its atoms are heavy, so these shares needn't show which atom is held most loosely.", "At 600 K its phonons are strongly damped. Heat then also shifts their frequencies, which is left out, and can change the value by a third or more.", "A separate calculation of its harmonic spectrum, by frozen waves, found no imaginary mode at its own wavevectors."]}, "run_times": {"this_property": ["Drawing of randomly displaced supercells: 1 s on 4 vCPUs (Intel Xeon).", "r²SCAN single point, 36 runs: from 15 s (66 atoms, 9 k-points) to 52 s (110 atoms, 2×2×2 k-mesh) on 16 vCPUs (AMD EPYC), summing to 20 min.", "r²SCAN DFPT permittivity and Born charges with their ground state (22 atoms, 5×5×5 k-mesh, further k-points of its own for the field's response): 37 s on 16 vCPUs (AMD EPYC).", "phono3py and FourPhonon, phonon Boltzmann transport with three-phonon scattering and randomly sampled four-phonon processes, after a fit of force constants to given forces (22 atoms, 343 three-phonon q-points): 72 s on 16 vCPUs (AMD EPYC).", "Together these used 5.8 vCPU-hours."]}}